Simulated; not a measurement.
{"formula": "BiSbTe3", "space_group": "P2_1/m", "property": "refractive index and optical absorption", "method": {"name": "r²SCAN+rVV10 by independent particles, moved to HSE06's gap, without excitons, local fields, phonons or spin–orbit coupling", "program": "dft", "known_error": "In our test on PbTe, whose gap spin–orbit coupling nearly closes, this method falsely made it a solar cell of 28% efficiency."}, "notes": ["If p, d or f levels of Bi, Sb and Te form a band edge, spin–orbit coupling mixes them, which can shrink the spread between polarisations.", "The onsets share the error of HSE06's gap. In our tests on 56 compounds of Tl, Pb or Bi, HSE06 without spin–orbit coupling missed the measured gap by 0.5 eV on average, and was usually too wide.", "The remaining notes are on the crystal's structure and ground state.", "The ground state's two gaps alone don't show whether spin–orbit coupling has inverted the bands.", "Without spin–orbit coupling, the gap in r²SCAN+rVV10 of a compound of Pb, Bi or Po can be far wider than the real one, as it is in PbTe and Bi₂Te₃.", "With spin–orbit coupling a gap in r²SCAN+rVV10 is usually too narrow, unless the bands are inverted, so it needn't be nearer the real one than the gap without."], "caution": "Some of these results are doubtful; see the notes after them.", "values": {"refractive_index_at_long_wavelengths": 4.78, "electronic_permittivity": 22.9, "refractive_index_at_589_nm": 5.59, "refractive_index_at_589_nm_by_polarisation": {"along b": 5.18, "perpendicular to the bc plane": 5.36, "along c": 6.38}, "birefringence_at_long_wavelengths": 0.53, "birefringence_at_589_nm": 1.197, "abbe_number": null, "onset_of_direct_absorption_at_1_per_μm_eV": 1.03, "onset_above_band_gap_eV": 0.24, "onset_of_direct_absorption_at_10_per_μm_eV": 1.22, "direct_absorption_at_589_nm_per_μm": 59, "efficiency_of_an_ideal_solar_cell_0.5_μm_thick_by_direct_absorption_percent": 22.6}, "structure": {"cell": {"a": 7.435, "b": 4.305, "c": 11.295, "beta": 100.95}, "sites": [["Bi", "2e", 0.1388, 0.25, 0.1425], ["Sb", "2e", 0.2649, 0.25, 0.5002], ["Te", "2e", 0.5365, 0.25, 0.3373], ["Te", "2e", 0.7418, 0.25, 0.0193], ["Te", "2e", 0.9635, 0.25, 0.6655]], "relaxed_in": "r²SCAN+rVV10", "starting_structure": "a calculated one from the Alexandria database"}, "ground_state": {"method": "r²SCAN+rVV10", "program": "dft", "energy_above_hull_meV_per_atom": 40, "magnetic_order": "none"}, "notes_on_the_results": {"notes": ["Spin–orbit coupling takes much of HSE06's gap, so this spectrum, which lacks it, may be far from the real one.", "Every transition is moved up by 0.16 eV, which makes the least direct gap 0.92 eV, as in HSE06. The band gap in HSE06 is 0.80 eV, and without phonons nothing is absorbed between the two.", "The transition across r²SCAN+rVV10's least direct gap, at Γ, is allowed: its Kane energy 2|p|²/m is 1.57 eV, as a mean over polarisations.", "Some polarisation reaches 1 per μm at 0.97 eV, and at 1.08 eV all of them do, a spread of 0.11 eV. The first polarisation lies nearly perpendicular to the ab plane and the last along b, 90° apart.", "Up to 8 eV, the mean ε₂, smoothed, has a peak of 38 at 2.6 eV.", "Light of 589 nm lies above the direct gap, so the index there is the real part of a complex one, which we haven't tested and which can change fast with the wavelength. The mean index doesn't rise from 656 nm to 486, where it is 5.69 and 4.85, so it has no Abbe number.", "Sunlight (AM1.5G) offers 54.5 mA/cm² above the band gap of 0.80 eV, of which a film 500 nm thick on a mirror, with no reflection at its front, absorbs 47.9 by direct transitions. With only the radiative loss of a perfect absorber with that gap, a film's efficiency would be 22.6%.", "Spin–orbit coupling, which is left out, narrows the least direct gap by 0.43 eV, and may move the onsets by as much. A solar cell's efficiency could be far from this one.", "Spin–orbit coupling may invert these bands, which would make this spectrum's edge false.", "The remaining notes are on the crystal's structure and ground state.", "Another structure of this formula, one from the Materials Project in space group R3m, lies 34 meV per atom below the crystal."]}, "run_times": {"this_property": ["HSE06 single point with band energies (10 atoms, 50 k-points, bands at 11 k-points): 56 s on 16 vCPUs (AMD EPYC).", "r²SCAN+rVV10 single point with independent-particle optics, 2 runs (10 atoms, 96 k-points): 50 s (1 k-point for the optics, 18 empty bands) and 16 min (61 empty bands) on 4 vCPUs (AMD EPYC).", "Together these used 83 vCPU-minutes."]}}